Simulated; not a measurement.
{"formula": "BaAg2SiSe4", "space_group": "I222", "property": "relaxed structure and formation energy", "method": {"name": "r²SCAN+rVV10", "program": "dft", "known_error": "On compounds with a large volume per atom in our tests, it missed measured formation enthalpies by 0.06 eV per atom and volumes by 1.7% on average. Its competing phases and elements may have used any of our builds. Put on one zero, their energies agreed within 0.13 meV per atom in nine of ten, but about one magnetic run in fifty ended in another state."}, "notes": ["A learned potential took the relaxation's first steps, and DFT finished it. No distortion of lower symmetry was looked for, except any that an order of spins or orbitals brings, so the crystal may be unstable against one.", "The hull is built from a list of measured and predicted phases of these elements, in the same method. Most of those were relaxed by a learned potential and then loosely by DFT, which in a few left the potential's cell as it was.", "In our tests the cohesive energies of 22 transition metals missed by 0.4 eV per atom on average, and a compound carries its elements' errors in proportion.", "Our list of phases has no other structure of this formula, so none was compared.", "r²SCAN+rVV10 puts Cu's and Ag's filled d levels too high, so such a compound's gap is typically 0.6 to 1.1 eV too narrow, and can close."], "structure": {"cell": {"a": 7.004, "b": 7.204, "c": 8.172}, "sites": [["Ag", "4i", 0, 0, 0.3116], ["Ba", "2b", 0.5, 0, 0], ["Si", "2d", 0, 0.5, 0], ["Se", "8k", 0.1869, 0.3115, 0.8436]], "relaxed_in": "r²SCAN+rVV10", "before_relaxation": {"source": "a calculated one, made by putting other elements into a structure from the Materials Project or the Crystallography Open Database and relaxing it with the learned potential PET-OMat", "space_group": "I222", "cell": {"a": 7.047, "b": 7.306, "c": 8.415}, "sites": [["Ag", "4i", 0, 0, 0.3161], ["Ba", "2b", 0.5, 0, 0], ["Si", "2d", 0, 0.5, 0], ["Se", "8k", 0.1873, 0.3147, 0.8428]]}}, "values": {"formation_energy_eV_per_atom": -0.92, "energy_above_hull_meV_per_atom": 0, "cohesive_energy_eV_per_atom": 3.94, "band_gap_eV": 0.72, "gap_is_direct": false, "least_direct_gap_eV": 0.95, "density_g_per_cm3": 5.61, "volume_Å3_per_atom": 25.77, "magnetic_order": "none", "dimensions_of_bonding": 3, "is_polar": false, "nearest_neighbours_Å": {"Si–Se": 2.28, "Ag–Se": 2.59, "Ba–Se": 3.38}, "neighbours": {"Ag": "4 Se (2 at 2.59 and 2 at 2.89 Å) and 1 Ag at 3.08 Å [AgSe₄, with angles of 91, 94, 128 and 168°]", "Ba": "8 Se (4 at 3.38 and 4 at 3.39 Å) [BaSe₈ triangular dodecahedron]", "Si": "4 Se at 2.28 Å [SiSe₄ tetrahedron]", "Se": "1 Si at 2.28 Å, 2 Ag at 2.59 and 2.89 Å and 2 Ba at 3.38 and 3.39 Å"}, "shortest_distances_of_other_pairs_Å": {"Ag–Si": 3.83, "Ag–Ba": 3.92}, "lowest_mixture_of_other_formulas": [{"formula": "Ag8SiSe6", "space_group": "Pmn2_1", "share_of_atoms": 0.469, "formation_energy_eV_per_atom": -0.23, "structure_is_from": "Alexandria"}, {"formula": "Ba2SiSe4", "space_group": "P2_1/m", "share_of_atoms": 0.438, "formation_energy_eV_per_atom": -1.718, "structure_is_from": "the Materials Project"}, {"formula": "SiSe2", "space_group": "P2_1/c", "share_of_atoms": 0.094, "formation_energy_eV_per_atom": -0.504, "structure_is_by_analogy": true}], "energy_above_that_mixture_meV_per_atom": -14}, "measured": ["Measured on Ag2BaSiSe4 (tetragonal, I-42m): band gap 1.83 eV.", "Measured on Ag2BaSiSe4 (tetragonal, I-42m): density 5.631 g/cm³ (calculated from X-ray cell)."], "notes_on_the_results": {"notes": ["Through its 4 Se, Ag shares edges with 4 Ba, and corners with 4 Ag (Ag–Se–Ag 138°) and 4 Si. Through its 8 Se, Ba shares edges with 8 Ag and 2 Si, and corners with 8 Ba and 4 Si. Through its 4 Se, Si shares edges with 2 Ba, and corners with 8 Ag and 4 Ba.", "The formation energy is relative to fcc Ag, bcc Ba, diamond Si and trigonal Se.", "The SiSe₂ in the mixture lies 15 meV per atom below a measured form, which is in space group Ibam (COD 2107125).", "The relaxed crystal is itself among the listed phases, one from OQMD.", "No moments survive from a start with parallel spins.", "The band gap is indirect, from the zone-boundary point k = (0, 0, 1) to Γ. The least direct gap lies at the zone-boundary point k = (0, 0, 1). Here k is in the reciprocal axes of the conventional cell."]}, "run_times": {"relaxation_and_ground_state": ["r²SCAN+rVV10 single point, 3 runs (8 atoms): from 12 s (192 k-points) to 14 s (48 k-points, spin-polarised) on 4 vCPUs (AMD EPYC), summing to 39 s.", "r²SCAN+rVV10 relaxation (8 atoms, 96 k-points, 6 steps): 11 s on 16 vCPUs (AMD EPYC).", "r²SCAN+rVV10 single point with band energies (8 atoms, 108 k-points, bands at 102 k-points): 14 s on 16 vCPUs (AMD EPYC).", "r²SCAN+rVV10 single point with band energies (8 atoms, 108 k-points, bands at 8 k-points): 16 s on 4 vCPUs (AMD EPYC).", "Together these used 10 vCPU-minutes."]}}